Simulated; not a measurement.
{"formula": "PuRhHg", "space_group": "Cmcm", "property": "relaxed structure and formation energy", "method": {"name": "r²SCAN", "program": "dft", "known_error": "On compounds of Pa to Cm in our tests, with or without rVV10, it missed over 50 measured formation enthalpies by 0.07 to 0.08 eV per atom and 147 volumes by 2.2% on average. Its competing phases and elements may have used any of our builds."}, "notes": ["A learned potential took the relaxation's first steps, and DFT finished it. No distortion of lower symmetry was looked for, except any that an order of spins or orbitals brings, so the crystal may be unstable against one.", "In our tests the cohesive energies of 22 transition metals missed by 0.4 eV per atom on average, and a compound carries its elements' errors in proportion.", "In our tests the cohesive energies of Th to Cm missed by up to 1 eV per atom.", "The density takes Pu's mass number as 244.", "The states at the Fermi level are averaged over about 0.1 eV.", "Our list of phases has no other structure of this formula, so none was compared.", "A partly filled 5f shell has several states in r²SCAN, and a calculation can end in one that is up to 0.1 eV per atom above the lowest, with another gap and another ranking of the magnetic orders. In our tests, r²SCAN's volumes for metals with moments on plutonium ran from 6% too small to 10% too large.", "The moments on plutonium are the spins alone, without the orbital moment, which opposes the spin and is usually as large or larger. The real moments on plutonium, and their order, may be quite different, and in many such metals they vanish. With five 5f electrons plutonium's real moment is about 1 μB at most, and with six it is zero, so a larger spin here doesn't mean a larger real moment.", "Plutonium has no stable isotope, so this crystal is radioactive.", "DFT can miss strong correlation in the 5f bands of plutonium, so the real states at the Fermi level may be quite different.", "r²SCAN can give a metal moments that are too large, or that the real one lacks, and can choose the wrong order."], "caution": "Some of these results are doubtful; see the notes after them.", "values": {"formation_energy_eV_per_atom": -0.534, "energy_above_hull_meV_per_atom": 0, "cohesive_energy_eV_per_atom": 3.58, "band_gap_eV": 0.0, "states_at_fermi_level_per_eV_per_atom": 1.22, "unenhanced_sommerfeld_coefficient_mJ_per_K2_per_mol_of_atoms": 2.88, "density_g_per_cm3": 13.89, "volume_Å3_per_atom": 21.82, "magnetic_order": "antiferromagnetic", "kind_of_order_is_decided_in_this_method": false, "net_moment_μB_per_formula_unit": 0.0, "formation_energy_with_spin_orbit_eV_per_atom": -0.566, "band_gap_with_spin_orbit_eV": 0.0, "states_at_fermi_level_with_spin_orbit_per_eV_per_atom": 1.2, "dimensions_of_bonding": 3, "is_polar": false, "nearest_neighbours_Å": {"Rh–Hg": 2.75, "Pu–Rh": 2.8}, "neighbours": {"Pu": "6 Rh (4 at 2.80 and 2 at 3.28 Å) and 5 Hg (4 at 3.40 and 1 at 3.47 Å)", "Rh": "1 Hg at 2.75 Å, 2 Rh at 2.78 Å and 6 Pu (4 at 2.80 and 2 at 3.28 Å)", "Hg": "1 Rh at 2.75 Å, 4 Hg at 3.06 Å and 5 Pu (4 at 3.40 and 1 at 3.47 Å)"}, "shortest_distances_of_other_pairs_Å": {"Pu–Pu": 3.78}, "lowest_mixture_of_other_formulas": [{"formula": "PuHg2", "space_group": "P6/mmm", "share_of_atoms": 0.5, "formation_energy_eV_per_atom": -0.395, "structure_is_by_analogy": true}, {"formula": "PuRh2", "space_group": "Fd-3m", "share_of_atoms": 0.5, "formation_energy_eV_per_atom": -0.625}], "energy_above_that_mixture_meV_per_atom": -24}, "structure": {"cell": {"a": 3.776, "b": 17.797, "c": 3.897}, "sites": [["Pu", "4c", 0, 0.095, 0.25], ["Rh", "4c", 0, 0.4443, 0.25], ["Hg", "4c", 0, 0.2899, 0.25]], "relaxed_in": "r²SCAN", "before_relaxation": {"source": "a guess, made by putting other elements into another crystal's structure, and relaxing or resizing it with learned potentials", "space_group": "Cmcm", "cell": {"a": 3.743, "b": 17.775, "c": 3.939}, "sites": [["Pu", "4c", 0, 0.093, 0.25], ["Rh", "4c", 0, 0.4442, 0.25], ["Hg", "4c", 0, 0.2885, 0.25]]}}, "notes_on_the_results": {"notes": ["The values with spin–orbit coupling rest on a further run, with no atom moved and the spins started along c. All the others leave it out. With Pa to Cm we haven't tested the coupling's effect on the formation energy against measurement, and it can differ much between functionals and between programs. The coupling's change in the states at the Fermi level is only rough, above all near a band's edge, since its tetrahedra aren't corrected for the bands' curvature.", "The hull is built from a list of measured and predicted phases of these elements, in the same method. Most of those were relaxed by a learned potential and then loosely by DFT, which in a few left the potential's cell as it was. Where a further search of such a phase's structure and magnetic order ended lower and lowers the hull, that result counts.", "The formation energy is relative to distorted δ-Pu (not its usual form, antiferromagnetic in r²SCAN, unlike the real metal), fcc Rh and solid Hg.", "The relaxed crystal is itself among the listed phases, one built by analogy with a form of ThRhHg.", "The magnetic order is undecided, since the lowest states are too close to rank with confidence."]}, "run_times": {"relaxation_and_ground_state": ["The learned potential PET-OMat, first guess at the structure, which DFT may not use (6 atoms): 9 s on 4 vCPUs (AMD EPYC).", "r²SCAN single point, 6 runs (spin-polarised): from 49 s (6 atoms, 270 k-points, light settings) to 2.5 min (12 atoms, 120 k-points, light settings) on 4 vCPUs (Intel Xeon), summing to 9.0 min.", "r²SCAN single point, 7 runs (spin-polarised): from 20 s (12 atoms, 120 k-points, light settings) to 10 min (24 atoms, 60 k-points, light settings) on 16 vCPUs (Intel Xeon), summing to 23 min.", "r²SCAN relaxation, 2 runs (6 atoms, 320 k-points, spin-polarised): 2.8 min (8 steps) and 3.4 min (7 steps) on 16 vCPUs (Intel Xeon).", "r²SCAN single point with band energies (6 atoms, 720 k-points, bands at 292 k-points, spin-polarised): 2.4 min on 16 vCPUs (Intel Xeon).", "r²SCAN single point with density of states (6 atoms, 216 k-points, 1,728-point k-mesh for the density of states, spin-polarised): 65 s on 16 vCPUs (Intel Xeon).", "r²SCAN+SOC single point with density of states (6 atoms, 216 k-points, 1,728-point k-mesh for the density of states): 8.7 min on 16 vCPUs (Intel Xeon).", "Together these used 12 vCPU-hours."]}}